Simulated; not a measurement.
{"series": "Cu through openings in monolayer 1H-MoSe₂", "what_changes": "the opening", "about": "These values are gathered from the members' own records, and the series may have further members that aren't given here. A pair of members is compared in the methods that have both. The methods disagree on it if two put it in opposite orders, each by more than any stated margin, and it's otherwise too close to tell if one is within that margin. Signs are counted likewise. A percentage is null where the mean size is within the margin. Agreement between methods doesn't show that they're right.", "quantities": [{"quantity": "the barrier for one neutral atom to pass through, from where it lands on the upper face (0 where it falls into the opening; a low one can hide a deep trap, as it leaves out the energy to get away), in eV", "methods_and_checks": ["Plane-wave PAW DFT in our DFT code, on a neutral, free-standing sheet. r²SCAN+rVV10 (in TaS₂ and NbS₂, rev-vdW-DF2) relaxed the minima and paths, which the learned potential PET-MAD-S 1.6 proposed, and the other functionals are single points at its structures. The barriers are unchecked, as we found no measured one for a metal's passage through a known opening. Against related measurements, mostly on supported sheets or bulk crystals, r²SCAN+rVV10 missed two of our marks. Taking a top under the free atom's energy plus 0.3 eV as passable, it gave 4 of 5 reported outcomes (3 of them inferred with DFT's help), but not the only one that was blocked, Au at bilayer silica. For K on graphene it gave a binding 46% (0.46 eV) stronger, and a height just over 7% lower, than those on graphite, against marks of 25% and 7%. It met our marks on 6 bond lengths in graphene's holes (1.2% off on average; 4 are EXAFS fits of N-doped carbon powders) and on adatoms' sites and magnetism (5 of 6 right, but not Co's site). The search can miss a lower path or minimum. A second one, with other random starts and twice the effort, moved 5 of 58 random cases' barriers by over 0.1 eV: one down by 0.4 eV (53%), and four up by 8 to 14%. Another learned potential led DFT to a barrier over 0.1 eV lower in 2 of 27 (by 4 to 5%), and to such a deeper minimum in 1 of 28 (by 7% of its binding). Cells about twice as large moved 10 barriers by 0.05 eV on average (1.5% of their mean, but 45% of the smallest), and their binding energies by up to 7%, though the cases that depend most on the k-mesh weren't among them. In 4 cases VASP, on the same structures, differed by up to 0.02 eV in the barrier (at most 8%) and up to 0.13 eV in the binding energy (29% of that one)."], "members": [{"member": "O in place of one Se of the upper face", "note": "The path crosses the sheet about 3.8 Å from the defect's middle, and so beside the opening.", "r²SCAN+rVV10": 1.8, "HSE06+rVV10": 1.78, "rev-vdW-DF2": 1.96, "RPBE": 2.17}, {"member": "no defect", "r²SCAN+rVV10": 2.04, "HSE06+rVV10": 2.07, "rev-vdW-DF2": 2.17, "RPBE": 2.45}, {"member": "one Mo vacancy", "note": "A negative barrier means that those single points put the top's structure under the landing's, so that they show no barrier at that structure. In r²SCAN+rVV10 the opening holds the atom 3.8 eV more tightly than the perfect sheet does, so getting away costs more than passing.", "r²SCAN+rVV10": 0.08, "HSE06+rVV10": -0.03, "rev-vdW-DF2": 0.07, "RPBE": 0.06}, {"member": "one Se vacancy in the upper face", "r²SCAN+rVV10": 3.36, "HSE06+rVV10": 3.5, "rev-vdW-DF2": 3.48, "RPBE": 3.67}, {"member": "two Se vacancies, one in each face and as close as they can be", "r²SCAN+rVV10": 2.0, "HSE06+rVV10": 2.32, "rev-vdW-DF2": 2.07, "RPBE": 2.36}, {"member": "a vacancy of one Mo and three of its Se neighbours (cut from the upper face)", "note": "In r²SCAN+rVV10 the opening holds the atom 2.5 eV more tightly than the perfect sheet does, so getting away costs more than passing.", "r²SCAN+rVV10": 0.09, "HSE06+rVV10": 0.01, "rev-vdW-DF2": 0.07, "RPBE": 0.05}, {"member": "two neighbouring empty Se columns", "note": "In r²SCAN+rVV10 the opening holds the atom 2.0 eV more tightly than the perfect sheet does, so getting away costs more than passing.", "r²SCAN+rVV10": 1.31, "HSE06+rVV10": 1.46, "rev-vdW-DF2": 1.1, "RPBE": 1.33}, {"member": "a vacancy of one Mo and all its six Se neighbours", "note": "From above the atom relaxes as far as it does from below, so no barrier was found on the way in. What holds it back is the depth of its minimum. In r²SCAN+rVV10 the opening holds the atom 2.8 eV more tightly than the perfect sheet does, so getting away costs more than passing. ", "r²SCAN+rVV10": 0.0}], "agreement": {"margin": 0.1, "all methods": {"on_each_member's_sign": {"agree": 5, "disagree": 0, "too_close_to_tell": 2}, "on_each_pair's_order": {"agree": 19, "disagree": 0, "too_close_to_tell": 2}}, "HSE06+rVV10 against r²SCAN+rVV10": {"on_each_member's_sign": {"agree": 5, "disagree": 0, "too_close_to_tell": 2}, "on_each_pair's_order": {"agree": 19, "disagree": 0, "too_close_to_tell": 2}, "mean_difference": 0.0614, "mean_absolute_difference_as_percent_of_the_mean_size": 8.0, "mean_absolute_difference_in_changes_between_members_as_percent_of_their_mean_size": 13.2}, "rev-vdW-DF2 against r²SCAN+rVV10": {"on_each_member's_sign": {"agree": 5, "disagree": 0, "too_close_to_tell": 2}, "on_each_pair's_order": {"agree": 19, "disagree": 0, "too_close_to_tell": 2}, "mean_difference": 0.0343, "mean_absolute_difference_as_percent_of_the_mean_size": 6.7, "mean_absolute_difference_in_changes_between_members_as_percent_of_their_mean_size": 10.7}, "RPBE against r²SCAN+rVV10": {"on_each_member's_sign": {"agree": 5, "disagree": 0, "too_close_to_tell": 2}, "on_each_pair's_order": {"agree": 19, "disagree": 0, "too_close_to_tell": 2}, "mean_difference": 0.201, "mean_absolute_difference_as_percent_of_the_mean_size": 14.3, "mean_absolute_difference_in_changes_between_members_as_percent_of_their_mean_size": 17.1}}}, {"quantity": "the atom's binding energy in the deepest minimum that was found at the opening with the sheet's atoms in their places, from the free atom (positive where it binds), in eV", "methods_and_checks": ["Plane-wave PAW DFT in our DFT code, on a neutral, free-standing sheet. r²SCAN+rVV10 (in TaS₂ and NbS₂, rev-vdW-DF2) relaxed the minima and paths, which the learned potential PET-MAD-S 1.6 proposed, and the other functionals are single points at its structures. The barriers are unchecked, as we found no measured one for a metal's passage through a known opening. Against related measurements, mostly on supported sheets or bulk crystals, r²SCAN+rVV10 missed two of our marks. Taking a top under the free atom's energy plus 0.3 eV as passable, it gave 4 of 5 reported outcomes (3 of them inferred with DFT's help), but not the only one that was blocked, Au at bilayer silica. For K on graphene it gave a binding 46% (0.46 eV) stronger, and a height just over 7% lower, than those on graphite, against marks of 25% and 7%. It met our marks on 6 bond lengths in graphene's holes (1.2% off on average; 4 are EXAFS fits of N-doped carbon powders) and on adatoms' sites and magnetism (5 of 6 right, but not Co's site). The search can miss a lower path or minimum. A second one, with other random starts and twice the effort, moved 5 of 58 random cases' barriers by over 0.1 eV: one down by 0.4 eV (53%), and four up by 8 to 14%. Another learned potential led DFT to a barrier over 0.1 eV lower in 2 of 27 (by 4 to 5%), and to such a deeper minimum in 1 of 28 (by 7% of its binding). Cells about twice as large moved 10 barriers by 0.05 eV on average (1.5% of their mean, but 45% of the smallest), and their binding energies by up to 7%, though the cases that depend most on the k-mesh weren't among them. In 4 cases VASP, on the same structures, differed by up to 0.02 eV in the barrier (at most 8%) and up to 0.13 eV in the binding energy (29% of that one)."], "members": [{"member": "O in place of one Se of the upper face", "note": "The path crosses the sheet about 3.8 Å from the defect's middle, and so beside the opening.", "r²SCAN+rVV10": 1.63, "HSE06+rVV10": 1.29, "rev-vdW-DF2": 1.2, "RPBE": 0.67}, {"member": "no defect", "r²SCAN+rVV10": 1.62, "HSE06+rVV10": 1.26, "rev-vdW-DF2": 1.22, "RPBE": 0.68}, {"member": "one Mo vacancy", "r²SCAN+rVV10": 5.4, "HSE06+rVV10": 5.1, "rev-vdW-DF2": 4.52, "RPBE": 3.91}, {"member": "one Se vacancy in the upper face", "r²SCAN+rVV10": 3.43, "HSE06+rVV10": 3.22, "rev-vdW-DF2": 3.0, "RPBE": 2.36}, {"member": "two Se vacancies, one in each face and as close as they can be", "r²SCAN+rVV10": 3.11, "HSE06+rVV10": 2.94, "rev-vdW-DF2": 2.67, "RPBE": 2.06}, {"member": "a vacancy of one Mo and three of its Se neighbours (cut from the upper face)", "r²SCAN+rVV10": 4.09, "HSE06+rVV10": 3.61, "rev-vdW-DF2": 3.53, "RPBE": 3.01}, {"member": "two neighbouring empty Se columns", "r²SCAN+rVV10": 3.66, "HSE06+rVV10": 3.37, "rev-vdW-DF2": 3.02, "RPBE": 2.4}, {"member": "a vacancy of one Mo and all its six Se neighbours", "r²SCAN+rVV10": 4.45, "HSE06+rVV10": 3.69, "rev-vdW-DF2": 4.06, "RPBE": 3.75}], "agreement": {"margin": 0.1, "all methods": {"on_each_member's_sign": {"agree": 8, "disagree": 0}, "on_each_pair's_order": {"agree": 25, "disagree": 0, "too_close_to_tell": 3}}, "HSE06+rVV10 against r²SCAN+rVV10": {"on_each_member's_sign": {"agree": 8, "disagree": 0}, "on_each_pair's_order": {"agree": 26, "disagree": 0, "too_close_to_tell": 2}, "mean_difference": -0.364, "mean_absolute_difference_as_percent_of_the_mean_size": 10.6, "mean_absolute_difference_in_changes_between_members_as_percent_of_their_mean_size": 13.1}, "rev-vdW-DF2 against r²SCAN+rVV10": {"on_each_member's_sign": {"agree": 8, "disagree": 0}, "on_each_pair's_order": {"agree": 26, "disagree": 0, "too_close_to_tell": 2}, "mean_difference": -0.521, "mean_absolute_difference_as_percent_of_the_mean_size": 15.2, "mean_absolute_difference_in_changes_between_members_as_percent_of_their_mean_size": 11.5}, "RPBE against r²SCAN+rVV10": {"on_each_member's_sign": {"agree": 8, "disagree": 0}, "on_each_pair's_order": {"agree": 26, "disagree": 0, "too_close_to_tell": 2}, "mean_difference": -1.07, "mean_absolute_difference_as_percent_of_the_mean_size": 31.2, "mean_absolute_difference_in_changes_between_members_as_percent_of_their_mean_size": 17.2}}}]}